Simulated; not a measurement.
{"formula": "Li4LaCu3F12", "space_group": "Im-3", "property": "electric field gradients and quadrupole couplings", "method": {"name": "r²SCAN+U (U = 3 eV on Cu)", "program": "dft", "known_error": "In our tests on 74 crystals, none a known magnet or with a U, 83 quadrupole couplings lay typically 10% from the measured ones, but small ones can be far off, and in four salts with nearly degenerate d orbitals Fe's Mössbauer splittings were mostly 1.6 to 3 times too large."}, "notes": ["The gradients are for atoms at rest. Vzz is the tensor's principal value of largest size. A coupling is the size of eQVzz/h, for the isotope's tabulated quadrupole moment Q (Stone, IAEA, INDC(NDS)-0833, 2021).", "The gradients are those of the magnetic state, whose order, uneven filling of the orbitals or slight distortion can give a site a gradient or an asymmetry that the structure's symmetry forbids. Where it makes a site's atoms differ, the largest is given. An NQR line leaves out the hyperfine field of that order, which would split it.", "The remaining notes are on the crystal's structure and ground state.", "r²SCAN+U can choose the wrong magnetic order, or give one to a crystal that really has none."], "caution": "Some of these results are doubtful; see the notes after them.", "values": {"sites": {"Li": {"Vzz_1e21_V_per_m2": 0.06, "asymmetry": 0.0, "isotope": "7Li", "quadrupole_coupling_size_MHz": 0.058, "highest_NQR_line_MHz": 0.029}, "La": {"Vzz_1e21_V_per_m2": 0.0}, "Cu": {"Vzz_1e21_V_per_m2": -7.57, "asymmetry": 0.37, "Vzz_axis": "along ⟨100⟩", "isotope": "63Cu", "quadrupole_coupling_size_MHz": 40.3, "highest_NQR_line_MHz": 20.6}, "F": {"Vzz_1e21_V_per_m2": 5.35, "asymmetry": 0.08}}}, "structure": {"cell": {"a": 7.427}, "sites": [["Li", "8c", 0.25, 0.25, 0.25], ["La", "2a", 0, 0, 0], ["Cu", "6b", 0, 0.5, 0.5], ["F", "24g", 0, 0.1744, 0.2994]], "relaxed_in": "r²SCAN+U (U = 3 eV on Cu)", "starting_structure": "a calculated one from the Alexandria database"}, "ground_state": {"method": "r²SCAN+U", "program": "dft", "energy_above_hull_meV_per_atom": 37, "magnetic_order": "ferromagnetic", "kind_of_order_is_decided_in_this_method": false}, "notes_on_the_results": {"notes": ["By Löwdin's projections, Cu's d orbitals hold 9.41 electrons, and dxy + dx²−y² − (dxz + dyz)/2 − dz² is −0.51, with z along the axis of Vzz. These counts move charge from anions to cations, so they compare only between sites with like neighbours, and to about 0.03 electron. A positive imbalance makes Vzz more positive, but uneven p orbitals, which aren't counted, often outweigh it.", "At Li and F, a coarser mesh of k-points may change the gradient by up to a quarter, or by 0.04 × 10²¹ V/m² where it is small.", "The remaining notes are on the crystal's structure and ground state.", "The lowest calculated mixture of competing phases rests on the fitted energy of Cu, with which that metal's compounds are usually off by 0.1 eV for each of its atoms, and seldom by over 0.3. Alloys and other metal-rich compounds of Cu are left out in r²SCAN+U, and one of them might lower the mixture.", "The magnetic order is undecided, since the lowest states are too close to rank with confidence.", "The electrons with a U may settle in several states, and this is the lowest that a search found in this cell.", "The ground state's Fermi level lies less than 0.1 eV above a gap of about 2.9 eV, with 1 electron between them for every 20 atoms, and less than 0.1 eV below a gap of about 2.7 eV, with 2 holes between them for every 20 atoms. A functional without exact exchange, or a high symmetry, can spread out a carrier that the real crystal traps.", "The crystal comes out as a metal with its U, which suits insulators: a U favours moments, and an order of charges or orbitals that would open a gap can be missed."]}, "run_times": {"this_property": ["r²SCAN+U single point with electric field gradients, 2 runs (20 atoms, spin-polarised): 21 s (8×8×8 k-mesh) and 66 s (864 k-points) on 16 vCPUs (Intel Xeon).", "r²SCAN+U single point (20 atoms, 8×8×8 k-mesh, spin-polarised): 34 s on 16 vCPUs (Intel Xeon).", "Together these used 32 vCPU-minutes."]}}